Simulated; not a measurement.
{"formula": "Rb2Ag2VTe4", "space_group": "C222", "property": "Bader charges", "method": {"name": "r²SCAN+rVV10, with Bader's analysis of the density", "program": "our DFT code", "known_error": "In our tests on over 100 crystals, our DFT code's and VASP's mean charges of an element differed by 0.01 e in the median, and by about 0.3 e at most, in perchlorates, where our DFT code's match a calculation with all the electrons."}, "notes": ["A Bader charge is not an oxidation state: in a salt it's usually smaller, and in an alloy it also counts how the atoms share the space.", "Our own script averages the atoms' charges, and gives any maximum of the density on a bond between two like atoms of a non-metal or metalloid to those atoms.", "Electrons between the atoms, as in an electride, count as an atom's unless the density has a maximum there.", "The values leave out spin–orbit coupling.", "The remaining notes are on the crystal's structure and ground state.", "r²SCAN+rVV10 can give a metal moments that are too large, or that the real one lacks, and can choose the wrong order."], "caution": "The crystal's structure or ground state is in some doubt; see the notes after the results.", "values": {"mean_charges_e": {"Rb": 0.8, "Ag": 0.07, "V": 1.18, "Te": -0.73}, "mean_basin_volumes_Å3": {"Rb": 29.6, "Ag": 24.2, "V": 12.9, "Te": 44.5}}, "structure": {"cell": {"a": 6.487, "b": 14.288, "c": 6.437}, "sites": [["Rb", "4k", 0.25, 0.25, 0.2639], ["Ag", "2a", 0, 0, 0], ["Ag", "2c", 0.5, 0, 0.5], ["V", "2b", 0, 0.5, 0], ["Te", "8l", 0.2296, 0.3911, 0.7718]], "relaxed_in": "r²SCAN+rVV10", "starting_structure": "a calculated one, made by putting other elements into a structure from the Materials Project or the Crystallography Open Database and relaxing it with the learned potential PET-OMat"}, "ground_state": {"method": "r²SCAN+rVV10", "program": "our DFT code", "energy_above_hull_meV_per_atom": 36, "magnetic_order": "ferromagnetic", "kind_of_order_is_decided_in_this_method": false}, "notes_on_the_results": {"notes": ["The remaining notes are on the crystal's structure and ground state.", "The magnetic order is undecided, since the lowest states are too close to rank with confidence."]}, "run_times": {"this_property": ["Our DFT code, r²SCAN+rVV10 single point with Bader charges (9 atoms, 288 k-points, spin-polarised): 2.4 min on 16 vCPUs (Intel Xeon)."]}}